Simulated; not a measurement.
{"formula": "RbBH4", "space_group": "F-43m", "property": "relaxed structure and ground state", "method": {"name": "vdW-DF3-opt2", "program": "VASP 6.6.1", "in_general": "The crystal is relaxed with density functional theory in VASP, a plane-wave PAW code, using vdW-DF3-opt2, a nonlocal van der Waals functional, with spin. DFT starts from a learned potential's guess (PET-MAD or PET-OMat) where that lies near the starting structure, and from the starting structure too where the guess goes far. A few collinear magnetic orders are tried wherever a moment survives, and the relaxation keeps the starting symmetry unless such an order lowers it. All this is at 0 K, for perfectly ordered crystals, without zero-point energy, spin–orbit coupling or a Hubbard U. VASP gives the energies, forces and stresses, and our own optimiser moves the atoms and the cell, with the stress corrected for the finite cutoff.", "caveats": ["At room temperature it is cubic, with its BH₄ ions oriented at random. This is an ordered cubic model, in which they all have the same orientation."]}, "values": {"volume_Å3_per_atom": 13.38, "density_g_per_cm3": 2.08, "formation_energy_eV_per_atom": -0.417, "band_gap_eV": 5.74, "least_direct_gap_eV": 5.84, "magnetic_order": "none"}, "structure": {"cell": {"a": 6.847}, "sites": [["Rb", "4a", 0, 0, 0], ["B", "4b", 0.5, 0.5, 0.5], ["H", "16e", 0.3961, 0.3961, 0.3961]], "relaxed_in": "vdW-DF3-opt2", "starting_structure": "a calculated one from the Materials Project", "before_relaxation": {"space_group": "F-43m", "cell": {"a": 6.906}, "sites": [["Rb", "4a", 0, 0, 0], ["B", "4b", 0.5, 0.5, 0.5], ["H", "16e", 0.3976, 0.3976, 0.3976]]}}, "notes_on_the_results": {"notes": ["Relaxed RbBH₄: space group F-43m, 6 atoms in the primitive cell, 13.38 Å³ per atom, 2.08 g/cm³", "Neighbours: Rb has 12 H at 2.89 Å. B has 4 H at 1.23 Å. H has 1 B at 1.23 Å and 3 Rb at 2.89 Å.", "Formation energy: −0.417 eV per atom, from bcc Rb (space group Im-3m), α-rhombohedral B (space group R-3m) and H₂ molecules.", "Magnetism: no moments survive from a start with parallel spins.", "Band gap (vdW-DF3-opt2): 5.74 eV, indirect, from Γ to X. The least direct gap is 5.84 eV, at X."]}, "run_times": {"this_calculation": ["The learned potential PET-MAD, first guess at the structure, which DFT may not use (6 atoms): 17 s on 4 vCPUs (Intel Xeon).", "VASP, vdW-DF3-opt2 single point, 2 runs (6 atoms): 11 s (6×6×6 k-mesh) and 18 s (4×4×4 k-mesh, spin-polarised, light settings) on 16 vCPUs (AMD EPYC).", "The learned potential PET-OMat, finite-difference Hessian to precondition DFT's relaxation (6 atoms): 14 s on 4 vCPUs (Intel Xeon).", "VASP, vdW-DF3-opt2 relaxation (6 atoms, 4×4×4 k-mesh, 3 steps): 29 s on 16 vCPUs (Intel Xeon).", "VASP, vdW-DF3-opt2 single point with band energies (6 atoms, 5×5×5 k-mesh, bands at 65 k-points): 33 s on 16 vCPUs (AMD EPYC).", "Together these used 26 vCPU-minutes."]}}